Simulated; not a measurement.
{"formula": "K2CdSnBr6", "space_group": "R3", "property": "band gap", "method": {"name": "HSE06, without phonons or spin–orbit coupling, but for the values that name the coupling", "program": "dft", "known_error": "In our tests on 31 oxides and halides of Zn, Cd, Ga, In, Ge, Sn or Sb, HSE06's gap was nearly always narrower than the measured one, by 0.55 eV on average."}, "notes": ["The change that spin–orbit coupling makes to the gap is from HSE06 made self-consistent with it.", "Coordinates of k are in the reciprocal axes of the conventional cell."], "values": {"band_gap_eV": 2.51, "gap_type": "indirect", "valence_top_at": "zone-boundary point k = (0, 0.5, 1)", "conduction_bottom_at": "zone-boundary point k = (0.5, 0, 0.5)", "least_direct_gap_eV": 3.06, "least_direct_gap_at": "zone-boundary point k = (0.5, 0, 0.5)", "band_gap_with_spin_orbit_eV": 2.48, "least_direct_gap_with_spin_orbit_eV": 3.01}, "structure": {"cell": {"a": 7.816, "c": 19.053}, "sites": [["K", "3a", 0, 0, 0], ["K", "3a", 0, 0, 0.4989], ["Cd", "3a", 0, 0, 0.7222], ["Sn", "3a", 0, 0, 0.2229], ["Br", "9b", 0.0052, 0.4097, 0.4646], ["Br", "9b", 0.0829, 0.7302, 0.3011]], "relaxed_in": "r²SCAN+rVV10", "starting_structure": "a calculated one from the Alexandria database"}, "ground_state": {"method": "r²SCAN+rVV10", "program": "dft", "energy_above_hull_meV_per_atom": 47, "band_gap_eV": 2.09, "band_gap_with_spin_orbit_eV": 2.06, "magnetic_order": "none"}, "run_times": {"this_property": ["HSE06 single point with band energies, 2 runs (10 atoms): 7 s (16 k-points, bands at 1 k-point) and 11 s (3×3×3 k-mesh, bands at 3 k-points) on 16 vCPUs (AMD EPYC).", "HSE06+SOC single point with band energies (10 atoms, 16 k-points, bands at 1 k-point): 2.1 min on 16 vCPUs (Intel Xeon).", "Together these used 39 vCPU-minutes."]}}